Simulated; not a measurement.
{"formula": "La9Mg5Ni4", "space_group": "P4/mmm", "property": "optical response and colour of a metal", "method": {"name": "r²SCAN", "program": "dft", "known_error": "In our tests on 21 metals, its reflectance near 633 nm missed the measured one by 4 percentage points in the median, but by 19 to 28 in copper, TiN and AuAl₂, and in an earlier test by 38 in VN."}, "notes": ["The spectrum is that of independent particles, without local fields or spin–orbit coupling. The free electrons' damping isn't calculated, but taken as 0.1 eV. The transitions between bands are smeared by 0.1 eV, and their lifetimes, which would smooth peaks and dips, are left out.", "A reflectance is a flat surface's at normal incidence, and the colour is that of its mirror reflection in daylight. They and ε are means over polarisations. The film is free-standing and has that mean ε, and the sunlight is AM1.5G. The sphere is far smaller than the wavelength, and a value for a range is a mean over photon energy.", "r²SCAN misplaces the f levels of La, so the transitions from or to them are unreliable.", "The lowest plasmon is taken as the first energy at which ε₁ rises through zero with an ε₂ under 2, or under 5 if that zero is sharp. The strongest peak of energy loss can lie far higher. Over 8 eV ε₁ often grazes zero, so the plasmon can be many eV wide, and another zero could have counted. Its energy hasn't been tested against measurement."], "values": {"unscreened_plasma_energy_of_free_electrons_eV": 2.18, "least_unscreened_plasma_energy_over_polarisations_eV": 1.82, "polarisation_of_plasmon_and_onset": "along c", "lowest_plasmon_eV": 10.95, "interband_onset_eV": null, "reflectance_percent": {"450 nm": 52, "550 nm": 57, "633 nm": 58, "650 nm": 59}, "permittivity_at_633_nm": {"ε1": -5.5, "ε2": 17}, "interband_ε2": {"0.5 eV": 94, "0.75 eV": 63, "1 eV": 35, "1.25 eV": 29, "1.5 eV": 23, "2 eV": 17, "3 eV": 11, "5 eV": 4.5}, "plasmonic_quality_−ε1/ε2_at_633_nm": 0.32, "colour_CIELAB": {"L*": 80, "a*": 0, "b*": 4, "C*": 4}, "sunlight_absorbed_by_an_opaque_piece_percent": 38, "daylight_through_a_10_nm_film_percent": 28, "width_of_hyperbolic_range_eV": 0.0, "absorption_of_a_small_sphere_in_water_um2_per_um3": {"400 to 700 nm": 20, "700 to 1350 nm": 5.4}, "mean_interband_ε2_from_800_to_2500_nm": 45}, "structure": {"cell": {"a": 11.339, "c": 3.868}, "sites": [["La", "1a", 0, 0, 0], ["La", "4k", 0.319, 0.319, 0.5], ["La", "4m", 0.2811, 0, 0.5], ["Mg", "1c", 0.5, 0.5, 0], ["Mg", "4n", 0.1416, 0.5, 0], ["Ni", "4j", 0.1915, 0.1915, 0]], "relaxed_in": "r²SCAN", "starting_structure": "a guess, made by putting other elements into another crystal's structure, and relaxing or resizing it with learned potentials"}, "ground_state": {"method": "r²SCAN", "program": "dft", "energy_above_hull_meV_per_atom": 28, "magnetic_order": "none"}, "notes_on_the_results": {"notes": ["The free electrons' plasma energy is 2.18 eV (1.8 across c and 2.8 along c). The plasmon is given for light polarised along c, where the crystal conducts best. With the transitions between bands, the lowest plasmon lies at 10.95 eV, where that polarisation's ε₁ rises through zero and ε₂, with the free electrons' part, is 0.46.", "For light polarised along c, the ε₂ of the transitions between bands is already over 1 at 0.3 eV, the lowest energy that is looked at, so no onset is given. A clear window, in which it stays under 1 just above the plasmon, is looked for only where the plasmon lies under 5 eV.", "The absorption of a small sphere of it in water has no strong, clear peak between 0.5 and 5 eV, but rises to 118 μm² per μm³ by 5 eV. The sphere's plasmon needs ε₁ near −3.5 and a small ε₂."]}, "run_times": {"this_property": ["r²SCAN single point with independent-particle optics (18 atoms, 126 k-points, 63-point k-mesh for the optics, 376 bands, k·p interpolation between the k-points): 3.2 min on 4 vCPUs (AMD EPYC)."]}}